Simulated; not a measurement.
{"formula": "AgP15", "space_group": "P-1", "property": "electric field gradients and quadrupole couplings", "method": {"name": "r²SCAN+rVV10", "program": "dft", "known_error": "In our tests on 74 crystals, 83 quadrupole couplings of various elements lay typically 10% from the measured ones, and within 25% four times in five, though small ones can be far off."}, "notes": ["The gradients are for atoms at rest. Vzz is the tensor's principal value of largest size. A site's number counts its element's sites in the structure's order.", "The remaining notes are on the crystal's structure and ground state.", "A crystal with this formula and space group has been made, but this one began from another, predicted structure, and needn't have the same arrangement of atoms.", "The gap in r²SCAN+rVV10 is typically 20 to 30% too narrow, by our tests."], "caution": "Some of these results are doubtful; see the notes after them.", "structure": {"cell": {"a": 6.986, "b": 8.995, "c": 11.191, "alpha": 100.17, "beta": 99.13, "gamma": 106.04}, "sites": [["Ag", "2i", 0.1679, 0.2753, 0.5007], ["P", "2i", 0.0568, 0.4526, 0.2276], ["P", "2i", 0.0398, 0.8372, 0.3475], ["P", "2i", 0.1099, 0.2362, 0.8539], ["P", "2i", 0.1206, 0.6518, 0.6434], ["P", "2i", 0.1682, 0.8271, 0.0722], ["P", "2i", 0.1813, 0.4949, 0.9027], ["P", "2i", 0.1966, 0.0772, 0.1479], ["P", "2i", 0.2447, 0.6856, 0.3464], ["P", "2i", 0.2684, 0.0797, 0.3506], ["P", "2i", 0.2797, 0.8824, 0.7757], ["P", "2i", 0.3668, 0.5487, 0.6286], ["P", "2i", 0.4112, 0.7758, 0.2101], ["P", "2i", 0.4591, 0.5674, 0.8263], ["P", "2i", 0.4489, -0.0021, 0.651], ["P", "2i", 0.4857, 0.1769, 0.095]], "relaxed_in": "r²SCAN+rVV10", "starting_structure": "a calculated one from the Alexandria database"}, "values": {"sites": {"Ag": {"Vzz_1e21_V_per_m2": -7.43, "asymmetry": 0.56, "Vzz_axis": "at 18° to its shortest bond (to P)"}, "P1": {"Vzz_1e21_V_per_m2": -9.46, "asymmetry": 0.22}, "P2": {"Vzz_1e21_V_per_m2": -8.82, "asymmetry": 0.01}, "P3": {"Vzz_1e21_V_per_m2": -9.48, "asymmetry": 0.37}, "P4": {"Vzz_1e21_V_per_m2": -8.28, "asymmetry": 0.13}, "P5": {"Vzz_1e21_V_per_m2": -8.93, "asymmetry": 0.37}, "P6": {"Vzz_1e21_V_per_m2": -9.27, "asymmetry": 0.36}, "P7": {"Vzz_1e21_V_per_m2": -9.23, "asymmetry": 0.4}, "P8": {"Vzz_1e21_V_per_m2": -9.47, "asymmetry": 0.32}, "P9": {"Vzz_1e21_V_per_m2": -8.71, "asymmetry": 0.09}, "P10": {"Vzz_1e21_V_per_m2": -9.18, "asymmetry": 0.19}, "P11": {"Vzz_1e21_V_per_m2": 9.69, "asymmetry": 0.92}, "P12": {"Vzz_1e21_V_per_m2": -8.88, "asymmetry": 0.22}, "P13": {"Vzz_1e21_V_per_m2": -9.84, "asymmetry": 0.09}, "P14": {"Vzz_1e21_V_per_m2": -9.56, "asymmetry": 0.47}, "P15": {"Vzz_1e21_V_per_m2": -9.34, "asymmetry": 0.36}}}, "ground_state": {"method": "r²SCAN+rVV10", "program": "dft", "energy_above_hull_meV_per_atom": 6, "magnetic_order": "none"}, "notes_on_the_results": {"notes": ["By Löwdin's projections, Ag's d orbitals hold 9.82 electrons, and dxy + dx²−y² − (dxz + dyz)/2 − dz² is +0.03, with z along the axis of Vzz. These counts move charge from anions to cations, so they compare only between sites with like neighbours, and to about 0.03 electron. A positive imbalance makes Vzz more positive, but uneven p orbitals, which aren't counted, often outweigh it.", "Where the asymmetry is near 1, Vzz's sign and axis say little.", "The remaining notes are on the crystal's structure and ground state.", "The crystal's relaxation moved far from the starting structure."]}, "run_times": {"this_property": ["r²SCAN+rVV10 single point with electric field gradients (32 atoms, 72 k-points): 27 s on 16 vCPUs (AMD EPYC).", "r²SCAN+rVV10 single point (32 atoms, 72 k-points): 42 s on 16 vCPUs (AMD EPYC).", "Together these used 18 vCPU-minutes."]}}